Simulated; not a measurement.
{"formula": "BiScO3", "space_group": "R-3", "property": "band gap under pressure", "method": {"name": "r²SCAN, from cells of slightly less and more volume with the shape and atoms relaxed, at 0 K", "program": "our DFT code", "known_error": "In our tests of r²SCAN on nine mostly stiff crystals without moments, the gap's dE/d ln V was on average 1.0 eV from the measured one and its dE/dP 7 meV per GPa, though a soft crystal's error per GPa can be many times that."}, "notes": ["The slopes leave out spin–orbit coupling, which can change them.", "The remaining notes are on the crystal's structure and ground state.", "With spin–orbit coupling a gap in r²SCAN is usually too narrow, so it needn't be nearer the real one than the gap without."], "caution": "Some of these results are doubtful; see the notes after them.", "structure": {"cell": {"a": 5.714, "c": 14.603}, "sites": [["Bi", "6c", 0, 0, 0.1378], ["Sc", "6c", 0, 0, 0.3538], ["O", "18f", 0.0296, 0.4152, 0.9178]], "relaxed_in": "r²SCAN", "starting_structure": "a calculated one from the Alexandria database"}, "values": {"gap_slope_with_pressure_meV_per_GPa": null, "gap_slope_with_log_volume_eV": null, "least_direct_gap_slope_with_log_volume_eV": null, "hydrostatic_bulk_modulus_GPa": 109}, "ground_state": {"method": "r²SCAN", "program": "our DFT code", "energy_above_hull_meV_per_atom": 93, "band_gap_eV": 2.78, "band_gap_with_spin_orbit_eV": 2.48, "magnetic_order": "none"}, "repeats": [{"of": "a calculation under pressure", "report": ["Where the record gives no value, any figure that this repeat has for it isn't a value either.", "This is VASP's calculation of the response to pressure, in r²SCAN, after the crystal was relaxed again.", "Under pressure: with 2% less and more volume (steps of 0.02 in ln V), and the shape and atoms relaxed, the pressure changes by +2.31 and −2.20 GPa, which is a bulk modulus of 113 GPa.", "The r²SCAN gap changes by −30 meV when squeezed and by +50 meV when stretched. Those make no single slope. The squeezed side alone gives a dE/d ln V of 1.52 eV and the stretched side 2.49, and neither counts as a result.", "The least direct gap changes by −30 meV when squeezed and by +50 meV when stretched. Those make no single slope. The squeezed side alone gives a dE/d ln V of 1.52 eV and the stretched side 2.49, and neither counts as a result.", "To allow for noise, this repeat takes a kink 1.5 times as large as a first run would. It may leave a strained cell's shape less fully relaxed, and doesn't refine its search for the band edges."], "run_times": {"this_calculation": ["The learned potential PET-OMat, finite-difference Hessian to precondition DFT's relaxation, 6 runs (10 atoms): 8 to 10 s each on 4 vCPUs (AMD EPYC), summing to 55 s."]}}], "notes_on_the_results": {"notes": ["With 2% less and more volume (steps of 0.02 in ln V), and the shape and atoms relaxed, the pressure changes by +2.23 and −2.14 GPa, which is a bulk modulus of 109 GPa. Each 1% of volume changes a by 0.18% and c by 0.64%.", "The r²SCAN gap changes by −34 meV when squeezed and by +56 meV when stretched. Those make no single slope. The squeezed side alone gives a dE/d ln V of 1.69 eV and the stretched side 2.81, and neither counts as a result.", "The least direct gap changes by −34 meV when squeezed and by +56 meV when stretched. Those make no single slope. The squeezed side alone gives a dE/d ln V of 1.69 eV and the stretched side 2.81, and neither counts as a result.", "The remaining notes are on the crystal's structure and ground state.", "Another structure of this formula, one from the Materials Project in space group C2/c, lies 68 meV per atom below the crystal.", "Without spin–orbit coupling, a wide gap in r²SCAN of an oxide of Bi is typically within about 10% of the measured edge of absorption."]}, "run_times": {"this_property": ["Our DFT code, r²SCAN relaxation in a fixed cell, 5 runs (10 atoms, 7×7×7 k-mesh): from 5 s (1 step) to 29 s (6 steps) on 16 vCPUs, summing to 56 s.", "Our DFT code, r²SCAN single point with band energies, 3 runs (10 atoms, 4×4×4 k-mesh, bands at 45 k-points): 7 to 9 s each on 4 vCPUs (Intel Xeon), summing to 24 s.", "Together these used 17 vCPU-minutes."]}}